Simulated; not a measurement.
{"formula": "Sc3Pd4Ge2Si2", "space_group": "Immm", "property": "relaxed structure and formation energy", "method": {"name": "r²SCAN", "program": "dft", "known_error": "On alloys and other crystals with few anions or none in our tests, it missed measured formation enthalpies by 0.05 eV per atom and volumes by 1.5% on average. Its competing phases and elements may have used any of our builds. Put on one zero, their energies agreed within 0.13 meV per atom in nine of ten, but about one magnetic run in fifty ended in another state."}, "notes": ["A learned potential took the relaxation's first steps, and DFT finished it. No distortion of lower symmetry was looked for, except any that an order of spins or orbitals brings, so the crystal may be unstable against one.", "The hull is built from a list of measured and predicted phases of these elements, in the same method. Most of those were relaxed by a learned potential and then loosely by DFT, which in a few left the potential's cell as it was.", "In our tests the cohesive energies of 22 transition metals missed by 0.4 eV per atom on average, and a compound carries its elements' errors in proportion.", "The states at the Fermi level are averaged over about 0.1 eV.", "A label such as Sc1 counts that element's sites, in the structure's order.", "Our list of phases has no other structure of this formula, so none was compared."], "values": {"formation_energy_eV_per_atom": -0.939, "energy_above_hull_meV_per_atom": 0, "cohesive_energy_eV_per_atom": 5.08, "band_gap_eV": 0.0, "states_at_fermi_level_per_eV_per_atom": 0.41, "unenhanced_sommerfeld_coefficient_mJ_per_K2_per_mol_of_atoms": 0.96, "density_g_per_cm3": 6.95, "volume_Å3_per_atom": 16.54, "magnetic_order": "none", "dimensions_of_bonding": 3, "is_polar": false, "nearest_neighbours_Å": {"Pd–Si": 2.47, "Pd–Ge": 2.5, "Sc–Ge": 2.88, "Sc–Si": 2.88}, "neighbours": {"Sc1": "4 Ge at 2.91 Å, 2 Si at 2.95 Å and 8 Pd at 3.39 Å", "Sc2": "2 Si at 2.88 Å, 4 Ge at 2.88 Å, 6 Pd (4 at 2.95 and 2 at 3.00 Å) and 1 Sc at 3.29 Å", "Pd": "3 Si (1 at 2.47 and 2 at 2.48 Å), 1 Ge at 2.50 Å, 3 Pd (1 at 2.77 and 2 at 2.84 Å) and 5 Sc (2 at 2.95, 1 at 3.00 and 2 at 3.39 Å)", "Ge": "2 Pd at 2.50 Å, 1 Ge at 2.61 Å and 6 Sc (4 at 2.88 and 2 at 2.91 Å)", "Si": "6 Pd (2 at 2.47 and 4 at 2.48 Å) and 3 Sc (2 at 2.88 and 1 at 2.95 Å)"}, "shortest_distances_of_other_pairs_Å": {"Si–Si": 3.95, "Ge–Si": 3.96}, "lowest_mixture_of_other_formulas": [{"formula": "Sc3Pd3Ge2Si", "space_group": "P-62m", "share_of_atoms": 0.614, "formation_energy_eV_per_atom": -1.002, "structure_is_by_analogy": true}, {"formula": "Sc5Pd9Si7", "space_group": "P-6", "share_of_atoms": 0.286, "formation_energy_eV_per_atom": -0.944, "structure_is_by_analogy": true}, {"formula": "Pd2Si", "space_group": "P-62m", "share_of_atoms": 0.054, "formation_energy_eV_per_atom": -0.683, "structure_is_from": "the Materials Project"}, {"formula": "Ge", "share_of_atoms": 0.045}], "energy_above_that_mixture_meV_per_atom": -17}, "structure": {"cell": {"a": 3.951, "b": 6.887, "c": 13.374}, "sites": [["Sc", "2a", 0, 0, 0], ["Sc", "4j", 0.5, 0, 0.377], ["Pd", "8l", 0, 0.299, 0.3221], ["Ge", "4h", 0, 0.1894, 0.5], ["Si", "4i", 0, 0, 0.2207]], "relaxed_in": "r²SCAN", "before_relaxation": {"source": "a calculated one from the Open Quantum Materials Database", "space_group": "Immm", "cell": {"a": 3.97, "b": 6.937, "c": 13.47}, "sites": [["Sc", "2a", 0, 0, 0], ["Sc", "4j", 0.5, 0, 0.3773], ["Pd", "8l", 0, 0.2988, 0.3225], ["Ge", "4h", 0, 0.1898, 0.5], ["Si", "4i", 0, 0, 0.2204]]}}, "notes_on_the_results": {"notes": ["The formation energy is relative to hcp Sc (ferromagnetic in r²SCAN, unlike the real metal; the moments lower that metal by about 40 meV per Sc atom), fcc Pd (ferromagnetic in r²SCAN, unlike the real metal; the moments lower that metal by about 10 meV per Pd atom), diamond Ge and diamond Si.", "The relaxed crystal is itself among the listed phases, one from OQMD.", "No lower state came from starting with parallel or opposed spins."]}, "run_times": {"relaxation_and_ground_state": ["The learned potential PET-MAD, first guess at the structure, which DFT may not use (11 atoms): 13 s on 4 vCPUs (AMD EPYC).", "r²SCAN single point, 8 runs (11 atoms): from 11 s (192 k-points, light settings) to 26 s (540 k-points) on 4 vCPUs (AMD EPYC), summing to 2.3 min.", "r²SCAN single point, 4 runs (22 atoms, spin-polarised, light settings): from 18 s (96 k-points) to 25 s (120 k-points) on 16 vCPUs (AMD EPYC), summing to 88 s.", "r²SCAN relaxation (11 atoms, 240 k-points, 5 steps): 11 s on 16 vCPUs (AMD EPYC).", "r²SCAN single point with band energies (11 atoms, 240 k-points, bands at 210 k-points): 15 s on 16 vCPUs (AMD EPYC).", "Together these used 40 vCPU-minutes."]}}